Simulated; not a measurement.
{"formula": "Nb2MoFe", "space_group": "P4/mmm", "property": "relaxed structure and formation energy", "method": {"name": "r²SCAN", "program": "dft", "known_error": "On magnetic metals in our tests, it missed measured formation enthalpies by 0.08 eV per atom and volumes by 2% on average. Its competing phases and elements may have used any of our builds. Put on one zero, their energies agreed within 0.13 meV per atom in nine of ten, but about one magnetic run in fifty ended in another state."}, "notes": ["A learned potential took the relaxation's first steps, and DFT finished it. No distortion of lower symmetry was looked for, except any that an order of spins or orbitals brings, so the crystal may be unstable against one.", "The hull is built from a list of measured and predicted phases of these elements, in the same method. Most of those were relaxed by a learned potential and then loosely by DFT, which in a few left the potential's cell as it was.", "In our tests the cohesive energies of 22 transition metals missed by 0.4 eV per atom on average, and a compound carries its elements' errors in proportion.", "The states at the Fermi level are averaged over about 0.1 eV.", "The formation energy is relative to bcc Nb, bcc Mo and ferromagnetic bcc Fe.", "r²SCAN puts the magnetic metals Cr, Fe and Co too low in energy beside many of their compounds, so one that has been made can seem unstable, most of all where that element is among its competing phases. In our tests, the formation energies of CoSb, Co₂P, Zr₂Co, HfCo₂, FeGe, FeSi and Cr₃Si lay about 0.1 to 0.2 eV per atom above measured ones, but those of Pt's alloys with Cr or Fe (CrPt₃, FePt, FePt₃ and Fe₃Pt) lay about as far below.", "r²SCAN can give a metal moments that are too large, or that the real one lacks, and can choose the wrong order."], "values": {"formation_energy_eV_per_atom": -0.019, "energy_above_hull_meV_per_atom": 64, "cohesive_energy_eV_per_atom": 5.81, "band_gap_eV": 0.0, "states_at_fermi_level_per_eV_per_atom": 0.75, "unenhanced_sommerfeld_coefficient_mJ_per_K2_per_mol_of_atoms": 1.77, "density_g_per_cm3": 8.87, "volume_Å3_per_atom": 15.8, "magnetic_order": "ferromagnetic", "kind_of_order_is_decided_in_this_method": true, "net_moment_μB_per_formula_unit": 1.33, "dimensions_of_bonding": 3, "is_polar": false, "nearest_neighbours_Å": {"Nb–Fe": 2.72, "Nb–Mo": 2.75}, "neighbours": {"Nb": "4 Fe at 2.72 Å, 4 Mo at 2.75 Å and 6 Nb (1 at 3.04, 1 at 3.15 and 4 at 3.19 Å)", "Mo": "8 Nb at 2.75 Å, 2 Fe at 3.10 Å and 4 Mo at 3.19 Å", "Fe": "8 Nb at 2.72 Å, 2 Mo at 3.10 Å and 4 Fe at 3.19 Å"}, "lowest_mixture_of_other_formulas": [{"formula": "Nb5Mo4", "space_group": "P-3m1", "share_of_atoms": 0.562, "formation_energy_eV_per_atom": -0.125, "structure_is_by_analogy": true}, {"formula": "Nb6Fe7", "space_group": "R-3m", "share_of_atoms": 0.389, "formation_energy_eV_per_atom": -0.033, "structure_is_from": "the Materials Project"}, {"formula": "NbFe5", "space_group": "F-43m", "share_of_atoms": 0.049, "formation_energy_eV_per_atom": -0.019, "structure_is_from": "Alexandria"}], "energy_above_that_mixture_meV_per_atom": 64}, "structure": {"cell": {"a": 3.194, "c": 6.196}, "sites": [["Nb", "2g", 0, 0, 0.2545], ["Mo", "1c", 0.5, 0.5, 0], ["Fe", "1d", 0.5, 0.5, 0.5]], "relaxed_in": "r²SCAN", "before_relaxation": {"source": "a calculated one from the Alexandria database", "space_group": "P4/mmm", "cell": {"a": 3.188, "c": 6.237}, "sites": [["Nb", "2g", 0, 0, 0.2562], ["Mo", "1c", 0.5, 0.5, 0], ["Fe", "1d", 0.5, 0.5, 0.5]]}}, "notes_on_the_results": {"notes": ["Another structure of this formula, one built by analogy with a form of Ta₂MoFe, in space group Fm-3m, lies 22 meV per atom above the crystal."]}, "run_times": {"relaxation_and_ground_state": ["The learned potential PET-OMat, first guess at the structure, which DFT may not use (4 atoms): 11 s on 4 vCPUs (AMD EPYC).", "r²SCAN single point, 15 runs: from 5 s (4 atoms, 720 k-points, light settings) to 29 s (8 atoms, 800 k-points, spin-polarised) on 4 vCPUs (AMD EPYC), summing to 3.4 min.", "r²SCAN single point (16 atoms, 196 k-points, spin-polarised, light settings): 18 s on 16 vCPUs (AMD EPYC).", "r²SCAN relaxation (4 atoms, 576 k-points, spin-polarised, 6 steps): 15 s on 4 vCPUs (AMD EPYC).", "r²SCAN relaxation, 3 runs (spin-polarised): from 10 s (8 atoms, 288 k-points, 5 steps) to 20 s (8 atoms, 676 k-points, 6 steps) on 16 vCPUs (AMD EPYC), summing to 45 s.", "r²SCAN single point, 2 runs (4 atoms, spin-polarised, light settings): 17 s (720 k-points) and 19 s (576 k-points) on 4 vCPUs (AMD EPYC).", "r²SCAN single point with band energies (4 atoms, 3,388 k-points, bands at 306 k-points, spin-polarised): 14 s on 16 vCPUs (AMD EPYC).", "Together these used 38 vCPU-minutes."]}}